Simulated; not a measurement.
{"formula": "FrCuCl6", "space_group": "P-1", "property": "relaxed structure and formation energy", "method": {"name": "r²SCAN+rVV10", "program": "dft", "known_error": "On compounds with a large volume per atom in our tests, it missed measured formation enthalpies by 0.06 eV per atom and volumes by 1.7% on average."}, "notes": ["The values with spin–orbit coupling rest on a further run, with no atom moved. All the others leave it out.", "The hull is built from a list of measured and predicted phases of these elements, in the same method. Most of those were relaxed by a learned potential and then loosely by DFT, which in a few left the potential's cell as it was.", "A label such as Cl1 counts that element's sites, in the structure's order.", "The formation energy is relative to bcc Fr (a calculated form, as the solid has never been made), fcc Cu and Cl₂ molecules.", "Our list of phases has no other structure of this formula, so none was compared.", "Nearly all the compounds of Fr from which the hull is built are copies of like elements' compounds, so a missing competing phase is likelier than usual.", "r²SCAN binds monovalent Cu in halides too weakly against divalent Cu and the metal, by 0.3 to 0.5 eV for each Cu atom in our tests against measurement. So it makes the real CuCl, CuBr and CuI unstable, and halides with less Cu too stable.", "Francium has no stable isotope, so this crystal is radioactive.", "r²SCAN+rVV10 puts Cu's and Ag's filled d levels too high, so such a compound's gap is typically 1 to 2 eV too narrow, and can close."], "values": {"formation_energy_eV_per_atom": -0.931, "energy_above_hull_meV_per_atom": 57, "band_gap_eV": 0.8, "gap_is_direct": false, "least_direct_gap_eV": 0.95, "density_g_per_cm3": 3.48, "volume_Å3_per_atom": 29.74, "magnetic_order": "none", "formation_energy_with_spin_orbit_eV_per_atom": -0.931, "band_gap_with_spin_orbit_eV": 0.79, "least_direct_gap_with_spin_orbit_eV": 0.94, "dimensions_of_bonding": 3, "is_polar": false, "nearest_neighbours_Å": {"Cl–Cl": 2.07, "Cu–Cl": 2.16, "Fr–Cl": 3.52}, "neighbours": {"Fr": "12 Cl at 3.52 to 3.89 Å", "Cu": "4 Cl (2 at 2.16 and 2 at 2.17 Å) [CuCl₄ square]", "Cl1": "1 Cl at 2.07 Å and 2 Fr at 3.58 and 3.68 Å", "Cl2": "1 Cu at 2.17 Å and 2 Fr at 3.65 and 3.89 Å", "Cl3": "1 Cu at 2.16 Å and 2 Fr at 3.52 and 3.61 Å"}, "lowest_mixture_of_other_formulas": [{"formula": "FrCl5", "space_group": "C2/m", "share_of_atoms": 0.562, "formation_energy_eV_per_atom": -0.95, "structure_is_by_analogy": true}, {"formula": "CuCl2", "space_group": "C2/m", "share_of_atoms": 0.281, "formation_energy_eV_per_atom": -0.804, "structure_is_from": "the Materials Project"}, {"formula": "FrCuCl3", "space_group": "P6_122", "share_of_atoms": 0.156, "formation_energy_eV_per_atom": -1.452, "structure_is_by_analogy": true}], "energy_above_that_mixture_meV_per_atom": 57}, "structure": {"cell": {"a": 5.955, "b": 6.958, "c": 6.6, "alpha": 75.85, "beta": 98.19, "gamma": 68.29}, "sites": [["Fr", "1a", 0, 0, 0], ["Cu", "1f", 0.5, 0, 0.5], ["Cl", "2i", 0.181, 0.4273, 0.0974], ["Cl", "2i", 0.3199, 0.7901, 0.616], ["Cl", "2i", 0.3579, 0.1971, 0.6997]], "relaxed_in": "r²SCAN+rVV10", "before_relaxation": {"source": "a guess, made by putting other elements into another crystal's structure, with its cell estimated from like compounds, by learned potentials and a fit to DFT's volumes", "space_group": "P-1", "cell": {"a": 5.677, "b": 7.202, "c": 7.415, "alpha": 75.76, "beta": 88.59, "gamma": 67.81}, "sites": [["Fr", "1a", 0, 0, 0], ["Cu", "1f", 0.5, 0, 0.5], ["Cl", "2i", 0.169, 0.4322, 0.0857], ["Cl", "2i", 0.3629, 0.7689, 0.661], ["Cl", "2i", 0.4159, 0.1661, 0.7165]]}}, "notes_on_the_results": {"notes": ["DFT reaches this structure both by itself and after a learned potential has taken the relaxation's first steps. No distortion of lower symmetry was looked for, except any that an order of spins or orbitals brings, so the crystal may be unstable against one.", "No moments survive from a start with parallel spins.", "The band gap is indirect, from the zone-boundary point k = (0, 0, 0.5) to a point near k = (0.34, 0.51, −0.39). The least direct gap lies at a point near k = (−0.32, 0.24, 0.42). Here k is in the reciprocal axes of the conventional cell."]}, "run_times": {"relaxation_and_ground_state": ["The learned potential PET-MAD, first guess at the structure, which DFT may not use (8 atoms): 14 s on 4 vCPUs (AMD EPYC).", "r²SCAN+rVV10 single point, 2 runs (8 atoms): 27 s (60 k-points) and 55 s (48 k-points, spin-polarised) on 4 vCPUs (Intel Xeon).", "r²SCAN+rVV10 single point, 5 runs (8 atoms): from 9 s (180 k-points) to 28 s (288 k-points) on 16 vCPUs, summing to 91 s.", "r²SCAN+rVV10 relaxation, 5 runs (8 atoms): from 8 s (48 k-points, 2 steps) to 56 s (96 k-points, 13 steps) on 16 vCPUs (AMD EPYC), summing to 2.8 min.", "r²SCAN+rVV10 single point with band energies, 3 runs (8 atoms, 96 k-points): from 8 s (bands at 83 k-points) to 29 s (bands at 303 k-points) on 16 vCPUs, summing to 45 s.", "r²SCAN+rVV10+SOC single point with band energies (8 atoms, 60 k-points, bands at 16 k-points): 47 s on 16 vCPUs (AMD EPYC).", "Together these used 1.7 vCPU-hours."]}}